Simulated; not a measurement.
{"formula": "Pd8AgAs2", "space_group": "Cm", "property": "electric field gradients and quadrupole couplings", "method": {"name": "r²SCAN", "program": "dft", "known_error": "In our tests on 74 crystals, 83 quadrupole couplings of various elements lay typically 10% from the measured ones, and within 25% four times in five, though small ones can be far off."}, "notes": ["The gradients are for atoms at rest. Vzz is the tensor's principal value of largest size. A coupling is the size of eQVzz/h, for the isotope's tabulated quadrupole moment Q (Stone, IAEA, INDC(NDS)-0833, 2021). A site's number counts its element's sites in the structure's order."], "caution": "Some of these results are doubtful; see the notes after them.", "structure": {"cell": {"a": 6.735, "b": 12.779, "c": 4.859, "beta": 124.32}, "sites": [["Pd", "2a", 0, 0, 0], ["Pd", "2a", 0.2077, 0, 0.6774], ["Pd", "4b", 0.0968, 0.3828, 0.7537], ["Pd", "4b", 0.3848, 0.1954, 0.0717], ["Pd", "4b", 0.406, 0.3225, 0.5664], ["Ag", "2a", 0.6436, 0, 0.2868], ["As", "4b", 0.1675, 0.1578, 0.3472]], "relaxed_in": "r²SCAN", "starting_structure": "a calculated one from the Alexandria database"}, "values": {"sites": {"Pd1": {"Vzz_1e21_V_per_m2": null}, "Pd2": {"Vzz_1e21_V_per_m2": null}, "Pd3": {"Vzz_1e21_V_per_m2": null}, "Pd4": {"Vzz_1e21_V_per_m2": null}, "Pd5": {"Vzz_1e21_V_per_m2": null}, "Ag": {"Vzz_1e21_V_per_m2": 4.71, "asymmetry": 0.15}, "As": {"Vzz_1e21_V_per_m2": -3.82, "asymmetry": 0.91, "isotope": "75As", "quadrupole_coupling_size_MHz": 28.7, "highest_NQR_line_MHz": 16.2}}}, "ground_state": {"method": "r²SCAN", "program": "dft", "energy_above_hull_meV_per_atom": 38, "magnetic_order": "none"}, "notes_on_the_results": {"notes": ["In 10²¹ V/m², Vzz comes out as −4.09 (asymmetry 0.57) at Pd1, −3.2 (asymmetry 0.55) at Pd2, +6.9 (asymmetry 0.21) at Pd3, +5.64 (asymmetry 0.44) at Pd4 and +4.66 (asymmetry 0.63) at Pd5. That isn't given as a value, since it's what is left of large parts that cancel, on which our codes have disagreed.", "By Löwdin's projections, As's p orbital along the axis of Vzz holds 1.14 electrons, and the two across it 1.12 each on average. These counts move charge from anions to cations, so they compare only between sites with like neighbours, and to about 0.03 electron. In our tests an imbalance of under 0.2 electron followed the gradient poorly.", "At Ag, a coarser mesh of k-points may change the gradient by up to a quarter, or by 0.04 × 10²¹ V/m² where it is small.", "Where the asymmetry is near 1, Vzz's sign and axis say little.", "The remaining notes are on the crystal's structure and ground state.", "The crystal's relaxation began in space group P1 with 11 atoms in the primitive cell, and ended within 0.03 Å of the higher symmetry of space group Cm.", "Started from a learned potential's guess instead, DFT relaxes the crystal into another form, with space group P-1 and 15.67 Å³ per atom, which is 9 meV per atom lower, and which the energy above the hull doesn't count."]}, "run_times": {"this_property": ["r²SCAN single point with electric field gradients, 2 runs (11 atoms): 60 s (560 k-points) and 2.0 min (1,260 k-points) on 16 vCPUs (Intel Xeon).", "r²SCAN single point (11 atoms, 560 k-points): 53 s on 16 vCPUs (AMD EPYC).", "Together these used 62 vCPU-minutes."]}}